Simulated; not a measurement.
{"formula": "Na2MnTe3", "space_group": "C2/m", "property": "plasma frequency and Fermi velocity", "method": {"name": "r²SCAN+rVV10", "program": "The DFT code and BoltzTraP2 26.3.1", "known_error": "In our tests on 28 metals, its plasma frequencies missed the measured ones by 13% in the median and were mostly too high, most of all in the magnets Fe and FeSn, at 1.7 and 2.6 times the measured."}, "notes": ["BoltzTraP2 interpolated the bands from 504 irreducible k-points. The sums over the Fermi surface are at 300 K, without spin–orbit coupling. The plasma frequency is Drude's, unscreened. All electrons are taken to have one mean free path λ, which isn't calculated. Correlations that make electrons heavier are left out.", "These are the figures of the magnetic order that is given, and can change much with that order.", "The remaining notes are on the crystal's structure and ground state.", "r²SCAN+rVV10 can give a metal moments that are too large, or that the real one lacks, and can choose the wrong order."], "caution": "Some of these results are doubtful; see the notes after them.", "structure": {"cell": {"a": 7.276, "b": 12.603, "c": 7.664, "beta": 108.79}, "sites": [["Na", "2a", 0, 0, 0], ["Na", "2d", 0, 0.5, 0.5], ["Na", "4g", 0, 0.3498, 0], ["Mn", "4h", 0, 0.1674, 0.5], ["Te", "4i", 0.1983, 0, 0.7111], ["Te", "8j", 0.2391, 0.189, 0.2899]], "relaxed_in": "r²SCAN+rVV10", "starting_structure": "a calculated one from the Alexandria database"}, "values": {"plasma_frequency_eV": 0.99, "rms_fermi_velocity_1e5_m_per_s": 2.23, "resistivity_times_mean_free_path_1e-16_ohm_m2": 117, "lowest_plasma_frequency_eV": 0.77, "highest_plasma_frequency_eV": 1.13, "resistivity_times_mean_free_path_along_best_axis_1e-16_ohm_m2": 92.9, "resistivity_times_mean_free_path_along_worst_axis_1e-16_ohm_m2": 191, "spin_polarisation_of_current_percent": 100}, "ground_state": {"method": "r²SCAN+rVV10", "program": "dft", "energy_above_hull_meV_per_atom": 68, "magnetic_order": "ferromagnetic"}, "notes_on_the_results": {"notes": ["The plasma frequency is 1.13 eV at 12° from [101], 1.02 along b and 0.77 at 9° from [10−1], with a root mean square of 0.99.", "The resistivity times λ is 92.9 × 10⁻¹⁶ Ω m² at 14° from [101], 105 along b and 191 at 11° from [10−1], with a harmonic mean of 117.", "The mean plasma frequency is 0.99 eV for the majority spin and 0.01 eV for the minority spin, which add in squares. In these sums the two spins have 0.21 and 0.00 states per eV and atom. With one relaxation time, the current's spin polarisation is 100%, in favour of the majority spin.", "In this method it has few carriers, whose number rests on a slight overlap of the bands, so these figures are only rough.", "The remaining notes are on the crystal's structure and ground state.", "Spin–orbit coupling takes the ground state's density of states at the Fermi level from 0.21 to 0.27 per eV per atom."]}, "run_times": {"this_property": ["r²SCAN+rVV10 single point with band energies, 5 runs (12 atoms, 294 k-points, spin-polarised): from 18 s (bands at 77 k-points) to 88 s (bands at 320 k-points) on 16 vCPUs, summing to 5.5 min.", "BoltzTraP2, band interpolation and Boltzmann transport, 3 runs (12 atoms, 9 bands): from 3 s (77 irreducible k-points) to 4 s (185 irreducible k-points) on 4 vCPUs (Intel Xeon), summing to 10 s.", "Together these used 88 vCPU-minutes."]}}